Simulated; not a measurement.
{"formula": "SrMgAu2Al2", "space_group": "P-3m1", "property": "Mössbauer parameters", "of": {"nucleus": "197Au"}, "method": {"name": "r²SCAN", "program": "dft", "known_error": "Those of linear gold(I) were 11 to 38% too small, and those of square-planar gold(III) up to 1.9 mm/s off, most of all where the measured one is near zero."}, "notes": ["Spin–orbit coupling is left out, which can move the gradients at and beside Au. In our tests it moved some heavy elements' by next to nothing, and Bi's in Bi₂Se₃ by over half.", "The line was fitted to shifts from −1.47 to +2.45 mm/s, so one outside that range may be further off."], "values": {"sites": {"Au": {"isomer_shift_mm_per_s": null, "quadrupole_splitting_mm_per_s": 1.42, "Vzz_1e21_V_per_m2": 13.4, "asymmetry": 0, "Vzz_axis": "along c (towards a neighbouring Al)"}}}, "structure": {"cell": {"a": 4.46, "c": 7.552}, "sites": [["Sr", "1a", 0, 0, 0], ["Mg", "1b", 0, 0, 0.5], ["Au", "2d", "1/3", "2/3", 0.3107], ["Al", "2d", "1/3", "2/3", 0.6834]], "relaxed_in": "r²SCAN", "starting_structure": "a calculated one from the Alexandria database"}, "ground_state": {"method": "r²SCAN", "program": "dft", "energy_above_hull_meV_per_atom": 0, "magnetic_order": "none"}, "notes_on_the_results": {"notes": ["The parameters are for atoms at rest. Velocities are for the γ ray of 77.3 keV. The splitting has the sign of eQVzz, for the ground level's tabulated quadrupole moment Q of +547 mb (Stone, IAEA, INDC(NDS)-0833, 2021).", "At Au the isomer shift comes out as +5.54 mm/s.", "By Löwdin's projections in the DFT code, Au's d orbitals hold 9.62 electrons, and dxy + dx²−y² − (dxz + dyz)/2 − dz² is −0.04, with z along the axis of Vzz. These counts move charge from anions to cations, so they compare only between sites with like neighbours, and to about 0.03 electron. A positive imbalance makes Vzz more positive, but uneven p orbitals, which aren't counted, often outweigh it.", "The isomer shift is against a source in Pt, from the density at the nucleus by a straight line that is fitted to the measured shifts of 12 sites. It misses those by nearly a fifth of their range, so the shift isn't given as a value."]}, "run_times": {"this_property": ["r²SCAN single point with electric field gradients (6 atoms, 3,564 k-points): 75 s on 4 vCPUs (Intel Xeon).", "r²SCAN single point with electric field gradients on a coarser k-mesh as a check (6 atoms, 1,764 k-points): 40 s on 4 vCPUs (Intel Xeon).", "r²SCAN single point (6 atoms, 847 k-points): 12 s on 4 vCPUs (AMD EPYC).", "Together these used 8.5 vCPU-minutes."]}}